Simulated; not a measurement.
{"formula": "PdRh2S4", "space_group": "Fd-3m", "property": "band gap", "method": {"name": "HSE06, without phonons or spin–orbit coupling", "program": "dft", "known_error": "In our tests HSE06 closed several narrow gaps, of up to 0.3 eV, and an optical one of 0.75 eV. A zero can also be false where the real crystal has a lower symmetry."}, "notes": ["The calculation keeps the crystal's symmetry, so it could miss a gap that needs orbitals or charges to order, or atoms to pair."], "structure": {"origin_choice": 2, "cell": {"a": 9.906}, "sites": [["Pd", "8a", 0.125, 0.125, 0.125], ["Rh", "16d", 0.5, 0.5, 0.5], ["S", "32e", 0.2614, 0.2614, 0.2614]], "relaxed_in": "r²SCAN", "starting_structure": "a calculated one, made by putting other elements into a structure from the Materials Project or the Crystallography Open Database and relaxing it with the learned potential PET-OMat"}, "values": {"band_gap_eV": 0.0}, "ground_state": {"method": "r²SCAN", "program": "dft", "energy_above_hull_meV_per_atom": 46, "band_gap_eV": 0.0, "magnetic_order": "none"}, "run_times": {"this_property": ["HSE06 single point with band energies (14 atoms, 4×4×4 k-mesh, bands at 3 k-points): 23 s on 16 vCPUs (AMD EPYC).", "HSE06 single point (14 atoms, 4×4×4 k-mesh): 12 s on 16 vCPUs (AMD EPYC).", "Together these used 9.3 vCPU-minutes."]}}